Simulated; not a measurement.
{"formula": "Li3Sc3SiS8", "space_group": "R-3m", "property": "effective masses", "method": {"name": "r²SCAN without spin–orbit coupling or phonons, as the bare bands' conductivity masses, averaged over each edge's carriers at 300 K", "program": "The DFT code and BoltzTraP2 26.3.1", "known_error": "In our tests against HSE06 with spin–orbit coupling, r²SCAN's mean masses were 8% off for the electrons of 12 semiconductors and 13% off for the holes of nine, which were mostly too light."}, "notes": ["A carrier's mass is the harmonic mean over directions.", "The distance to the next band is the least at one k-point, among the states within 0.1 eV of the edge."], "values": {"electron_mass_mₑ": 0.45, "electron_masses_by_direction_mₑ": {"in the ab plane": 0.32, "along c": 2.2}, "electron_density_of_states_mass_mₑ": 0.55, "effective_density_of_conduction_states_at_300_K_per_cm3": 1e+19, "conduction_bottom_at": "Γ", "distance_to_the_next_conduction_band_eV": 1.07, "hole_mass_mₑ": 0.7, "hole_masses_by_direction_mₑ": {"in the ab plane": 0.49, "along c": 5.6}, "hole_density_of_states_mass_mₑ": 2.2, "effective_density_of_valence_states_at_300_K_per_cm3": 8.4e+19, "valence_top_at": "Γ", "distance_to_the_next_valence_band_eV": 0.0}, "structure": {"cell": {"a": 7.274, "c": 18.219}, "sites": [["Li", "9d", 0.5, 0, 0.5], ["Sc", "9e", 0.5, 0, 0], ["Si", "3a", 0, 0, 0], ["S", "6c", 0, 0, 0.2537], ["S", "18h", 0.1519, 0.8481, 0.0748]], "relaxed_in": "r²SCAN", "starting_structure": "a calculated one from the Alexandria database"}, "ground_state": {"method": "r²SCAN", "program": "dft", "energy_above_hull_meV_per_atom": 63, "magnetic_order": "none"}, "notes_on_the_results": {"notes": ["Two bands meet at the valence top, to within 5 meV.", "The remaining notes are on the crystal's structure and ground state.", "At its size, the gap in r²SCAN is typically 20 to 40% too narrow, by our tests, and can be under half the real one."]}, "run_times": {"this_property": ["r²SCAN single point with band energies (15 atoms, 50 k-points, bands at 32 k-points): 10 s on 4 vCPUs (Intel Xeon).", "r²SCAN single point with band energies, 5 runs (15 atoms, 50 k-points): from 13 s (bands at 150 k-points) to 27 s (bands at 257 k-points) on 16 vCPUs (Intel Xeon), summing to 92 s.", "BoltzTraP2, band interpolation and Boltzmann transport (15 atoms, 4 bands, 667 irreducible k-points): 15 s on 4 vCPUs (Intel Xeon).", "Together these used 26 vCPU-minutes."]}}